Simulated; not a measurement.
{"formula": "VNiB3", "space_group": "Cmcm", "property": "orbital make-up of the electronic states", "method": {"name": "r²SCAN, with Löwdin's projections of the states", "program": "our DFT code", "known_error": "In our tests on 61 crystals, our DFT code and VASP agreed within 0.05 eV on a centre and 1 point on a share nine times in ten, but another choice of orbitals often changes a share by 10 to 60% of itself, and typically moves a centre by 0.1 eV, or by 0.3 for an early metal's d and 0.7 for a metal's p."}, "notes": ["Our DFT code projects the states on free atoms' orbitals, made orthogonal by Löwdin's method, and our own script averages over energy, so counts and shares are approximate.", "A shell's centre is the mean energy of the middle 80% of its filled states, over all its element's atoms, and its marks are the means around their 10% and 90% points. Its count includes its share of the bonds, so a formally empty shell has one too.", "Energies are from the Fermi level, and states are counted down to −12 eV, or −17 for V 3d and B 2p. A shell may have gaps between its marks, so its centre is a mean and needn't be a level. Weight in a distant band can pull a mark far out, and the centre too.", "Densities of states are of both spins, and are converged to about 5%, except beside narrow peaks and in dips. Those at the Fermi level are averaged over about 0.1 eV, so beside a steep edge they take in its tail.", "The rest of the states lies in shells that aren't named, such as most elements' outer s, or in no orbital, as between the atoms. Most metals' empty p shells aren't projected on, so their neighbours' counts and shares take in part of that weight."], "caution": "The crystal's structure or ground state is in some doubt; see the notes after the results.", "values": {"filled_shells": {"V 3d": {"electrons_per_atom": 3.9, "centre_eV": -3.25, "lower_mark_eV": -8.1, "upper_mark_eV": -0.4}, "Ni 3d": {"electrons_per_atom": 8.7, "centre_eV": -2.98, "lower_mark_eV": -5.3, "upper_mark_eV": -1.3}, "B 2p": {"electrons_per_atom": 2.6, "centre_eV": -6.04, "lower_mark_eV": -10.8, "upper_mark_eV": -2.7}}, "states_at_the_fermi_level_per_eV_per_atom": 0.37, "mean_states_per_eV_per_atom_in_ranges_from_the_fermi_level": {"−1.5 to 0 eV": 0.32, "−0.3 to 0 eV": 0.47, "0 to 0.3 eV": 0.31, "0 to 1.5 eV": 0.48}, "shares_at_the_fermi_level_percent": {"V 3d": 45, "Ni 3d": 35, "B 2p": 17, "the rest": 3}, "states_at_the_fermi_level_per_eV_per_atom_of_its_element": {"V 3d": 0.83, "Ni 3d": 0.64, "B 2p": 0.1}}, "structure": {"cell": {"a": 3.006, "b": 17.572, "c": 2.966}, "sites": [["V", "4c", 0, 0.0724, 0.25], ["Ni", "4c", 0, 0.7939, 0.25], ["B", "4c", 0, 0.3769, 0.25], ["B", "4c", 0, 0.4753, 0.25], ["B", "4c", 0, 0.6752, 0.25]], "relaxed_in": "r²SCAN", "starting_structure": "a calculated one from the Open Quantum Materials Database"}, "ground_state": {"method": "r²SCAN", "program": "our DFT code", "energy_above_hull_meV_per_atom": 0, "magnetic_order": "antiferromagnetic", "kind_of_order_is_decided_in_this_method": false}, "notes_on_the_results": {"notes": ["Within 1.5 eV of the Fermi level the density of states, per eV and atom and averaged over about 0.1 eV, is highest (0.96) at +1.45 eV. Within 1.5 eV of the Fermi level it is lowest (0.20) at +0.40 eV.", "The remaining notes are on the crystal's structure and ground state.", "The magnetic order is undecided, since the lowest states are too close to rank with confidence. DFT often gives a metal weak moments that the real one lacks, so this one's may not be real."]}, "run_times": {"this_property": ["Our DFT code, r²SCAN single point with density of states (20 atoms, 432 k-points, 1,936-point k-mesh for the density of states, spin-polarised): 1.8 min on 16 vCPUs (AMD EPYC)."]}}